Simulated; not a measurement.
{"formula": "Tl2NpO2Cl4", "space_group": "C2/m", "property": "Bader charges", "method": {"name": "r²SCAN+U (U = 1 eV on Np), with Bader's analysis of the density", "program": "our DFT code", "known_error": "In our tests on over 100 crystals, our DFT code's and VASP's mean charges of an element differed by 0.01 e in the median, and by about 0.3 e at most, in perchlorates, where our DFT code's match a calculation with all the electrons."}, "notes": ["A Bader charge is not an oxidation state: in a salt it's usually smaller, and in an alloy it also counts how the atoms share the space.", "Our own script averages the atoms' charges, and gives any maximum of the density on a bond between two like atoms of a non-metal or metalloid to those atoms.", "The values leave out spin–orbit coupling.", "The remaining notes are on the crystal's structure and ground state.", "The ground state's moments on neptunium are the spins alone, without the orbital moments that spin–orbit coupling brings. The real moments on neptunium, and their order, may be quite different, or they may vanish.", "With spin–orbit coupling a gap in r²SCAN+U is usually too narrow, so it needn't be nearer the real one than the gap without.", "r²SCAN+U can choose the wrong magnetic order, or give one to a crystal that really has none."], "caution": "The crystal's structure or ground state is in some doubt; see the notes after the results.", "structure": {"cell": {"a": 11.34, "b": 7.492, "c": 5.495, "beta": 96.96}, "sites": [["Tl", "4i", 0.3384, 0, 0.7049], ["Np", "2a", 0, 0, 0], ["O", "4i", 0.1164, 0, 0.2401], ["Cl", "8j", 0.1113, 0.2582, 0.7819]], "relaxed_in": "r²SCAN+U (U = 1 eV on Np)", "starting_structure": "a calculated one from the Alexandria database"}, "values": {"mean_charges_e": {"Tl": 0.81, "Np": 2.72, "O": -0.86, "Cl": -0.65}, "mean_basin_volumes_Å3": {"Tl": 31.2, "Np": 15.9, "O": 17.5, "Cl": 29.6}}, "ground_state": {"method": "r²SCAN+U", "program": "our DFT code", "energy_above_hull_meV_per_atom": 40, "magnetic_order": "ferromagnetic", "kind_of_order_is_decided_in_this_method": false}, "notes_on_the_results": {"notes": ["The remaining notes are on the crystal's structure and ground state.", "The magnetic order is undecided, since the lowest states are too close to rank with confidence.", "The gap depends on the order: in r²SCAN+U and on the same k-points, another state, with opposed spins and no net moment, has a gap that is 0.11 eV wider."]}, "run_times": {"this_property": ["Our DFT code, r²SCAN+U single point with Bader charges (9 atoms, 252 k-points, spin-polarised): 28 s on 16 vCPUs (Intel Xeon)."]}}